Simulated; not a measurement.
{"what": "The least recoil energy that knocks Ge off a surface, as in sputtering and in the ion step of plasma atomic layer etching", "surface": "bare Si₀.₅Ge₀.₅(100), with buckled dimers (p(2×2))", "kick": "It's given to the Ge atom, along the outward normal.", "series": "Other records change the material, its ending, the modifier, its coverage, the kicked atoms or the angle.", "method": "Born–Oppenheimer molecular dynamics in plane-wave PAW DFT, with r²SCAN in VASP, a cutoff of 400 eV and no dipole correction. It has a shifted 2×2 mesh, Gaussian smearing of 0.08 eV, whose free energy it follows, and the PAW files Ge, H and Si.", "search": "The kicked atoms are given one common velocity, and the rest start still, at 0 K. Velocity Verlet moves them on VASP's forces, with no thermostat and a time step that keeps each move under about 0.1 Å. As bonds stretch, the electrons are solved again from spin-polarised starts, and a lower state is taken. A trial near the threshold then goes back to about where that state became the lower. The energy that it still gains is added to the outward motion of the kicked atoms and their ligands. A trial ends once the leading atom has turned back, or has come clear, with whatever it carries, by 2.5 Å more than the covalent radii's sum and at least 4 Å, or by 0.8 Å less once it's over the whole slab and pulled by under 0.2 eV/Å. One that does neither in 1.6 ps or 700 steps, or that nears the slab's next image, counts as not leaving. One that is clear counts as leaving if it has energy to spare. That is its kinetic energy along the normal, less the binding that remains and the numerical drift of the total energy, of which a hot molecule, or one with atoms that weren't kicked, is charged only its rise's share. The binding comes from the slab and the fragment calculated apart, each neutral and as it stands. Kicks are tried until one that takes it off and one that doesn't lie within 6%. That assumes that a stronger kick never does less, which can fail where the atom runs into others or can take them with it. Where that seemed likely, a weaker kick was tried too.", "limits": "This is one site and one direction, and counts only the first flight. What leaves is taken to be neutral, and the electrons stay in their lowest state that was found. Their total spin is free to change, which a real flight may be too quick for, and would then cost more. There are no vibrations, which would spread the threshold, and no spin–orbit coupling, which would lower it for a heavy open-shell atom. It isn't the ion energy at which sputtering begins, since an ion passes on only part of its energy, and that has to be turned outwards.", "check_against_measurements": "Three thresholds in r²SCAN were checked against electron-beam damage. A threshold's largest part is the energy to free an atom, which was checked by 24 elements' cohesive energies, without zero-point or spin–orbit terms. In r²SCAN those are a mean of 0.36 eV (6%) off, and the differences between elements 0.51 eV (25%), of which 94% have the right sign. The three thresholds meet the marks that were set beforehand, and those differences miss theirs, of 20%. Neither check has a surface of this sort, so it's unchecked.", "slab": "Ge₂₈H₁₆Si₂₈, over 122 Å². The slab was cut from the bulk crystal, with 7 atomic layers and an H-capped back. The lowest 2 layers and their H are held. The alloy is one random arrangement, with each layer half Ge and every dimer Si–Ge, whereas Ge gathers at a real face. Its lattice is r²SCAN+rVV10's, from our DFT code. Its free atoms were relaxed in r²SCAN in VASP, to a largest force of 0.04 eV/Å.", "threshold_in_r²SCAN": {"eV": 7.58, "between_eV": [7.373, 7.778], "found": "as the middle of those two kicks, to within 2.7%", "the_Ge_leaves_just_above_it_as": "Ge", "ratio_to_the_frozen_removal_energy": 1.34, "note": "After a kick of 7.373 eV, Ge turns back, with any bonds to the slab stretched far or broken. It then still has 0.7 eV of sideways motion, and wasn't followed further, so it might bounce off, and a kick under this threshold remove it in the end."}, "the_kicked_atoms": {"about": "In r²SCAN, before the kick. Bonds are judged by distance, up to 1.25 times the covalent radii's sum, but none is counted between a compound's cations, and only one for an H on a non-metal. Bader's charges scatter by about 0.1 e between like atoms, and divide a bond between the host's own atoms unreliably.", "kicked_mass_Da": 72.6, "depth_of_the_Ge_under_the_highest_atom_Å": 0.01, "bonds_to_the_rest_Å": {"Ge–Ge": [2.52], "Ge–Si": [2.46, 2.51]}, "Bader_charges_e": {"the_kicked_Ge": 0.01, "mean_of_the_atoms_that_hold_it": {"Ge": -0.13, "Si": 0.07}}, "the_slab's_gap_on_these_k_points_eV": 0.58}, "frozen_removal_energy": {"about": "The energy to take the kicked atoms far away with every atom frozen, theirs and the slab's, as single points on the r²SCAN structure. The slab and the free atoms are each neutral, and each the lowest that a few starting spins led to. The other methods start from r²SCAN's electronic states, and only rVV10 has long-range dispersion. Nothing relaxes, so it's more than a desorption energy.", "eV": {"r²SCAN": 5.65, "r²SCAN+rVV10": 5.79, "PBEsol": 5.75, "RPBE": 4.95, "HSE06": 5.74}, "the_methods": "agree that it costs energy", "spread_eV": 0.84, "spread_%_of_r²SCAN's": 14.9, "moments_in_r²SCAN_μB": {"free Ge": 2, "the slab that is left": 1.01}, "note": "A level of the slab's is partly filled, by the smearing or at only some k-points, so its moment isn't an isolated vacancy's."}, "trials_in_r²SCAN": [{"kick_eV": 7.373, "outcome": "the Ge turned back, while still moving fast sideways", "after_fs": 250, "steps_calculated": 78, "highest_rise_Å": 3.72, "gained_by_changes_of_spin_state_eV": 0.01, "drift_of_the_total_energy_%_of_the_kick": 0.1}, {"kick_eV": 7.778, "outcome": "Ge leaves", "after_fs": 214, "steps_calculated": 64, "highest_rise_Å": 4.46, "kinetic_energy_along_the_normal_eV": 0.29, "binding_that_remains_eV": 0.12, "spare_eV": 0.18, "gained_by_changes_of_spin_state_eV": 0.01, "drift_of_the_total_energy_%_of_the_kick": 0.0}, {"kick_eV": 8.206, "outcome": "Ge leaves", "after_fs": 172, "steps_calculated": 55, "highest_rise_Å": 4.48, "kinetic_energy_along_the_normal_eV": 0.93, "binding_that_remains_eV": 0.12, "spare_eV": 0.8, "gained_by_changes_of_spin_state_eV": 0.01, "drift_of_the_total_energy_%_of_the_kick": 0.1}], "the_slowest_flight_that_left": {"about": "In r²SCAN, after the kick of 7.778 eV. The rise, the kinetic energy and the pull are along the normal, for the centre of mass of the kicked atoms with any ligands that hung on them, less any that have broken away. Their moment is that within the PAW spheres, which hold only part of it.", "columns": ["fs", "rise_Å", "kinetic_energy_eV", "the_cell's_potential_energy_eV", "pull_back_eV_per_Å", "moment_μB"], "rows": [[13.09, 0.58, 6.91, 0.85, 2.67, 0.0], [24.03, 1.03, 5.54, 2.09, 3.31, 0.0], [39.16, 1.56, 3.84, 3.51, 2.83, 0.27], [57.35, 2.09, 2.63, 4.47, 1.82, 0.47], [74.98, 2.52, 1.96, 4.99, 1.35, 0.54], [98.53, 3.01, 1.36, 5.54, 1.11, 0.61], [130.33, 3.54, 0.8, 6.07, 0.95, 0.66], [170.08, 4.04, 0.43, 6.36, 0.51, 0.71]], "hardest_pull_eV_per_Å": 3.32, "at_a_rise_of_Å": 1.12, "as_Ge_comes_clear": {"angle_from_the_normal_deg": 54, "kinetic_energy_of_its_sideways_motion_eV": 0.58, "kinetic_energy_of_the_slab_eV": 0.62, "largest_move_of_an_atom_of_the_slab_Å": 0.88}}, "least_energy_of_a_particle_that_could_give_the_kick": {"about": "By the kinematics of one elastic head-on collision, from the r²SCAN threshold. They hold only for one direct hit from behind the atom, as by an electron that has crossed a thin foil, and aren't thresholds for a plasma's ions.", "an_ion_eV": {"He": 38.3, "Ne": 11.1, "Ar": 8.27, "Kr": 7.61, "Xe": 8.26}, "an_electron_keV": 208.0}, "tests_of_the_method": {"The frozen removal energy in r²SCAN on a Γ-centred 3×3 mesh": {"eV": 5.68, "difference_eV": 0.03, "difference_%": 0.5}}, "structure": {"about": "In Å, with atoms counted from 0.", "cell": [[11.067, 0.0, 0.0], [0.0, 11.067, 0.0], [0.0, 0.0, 23.5]], "symbols": ["Si", "Si", "Ge", "Si", "Ge", "Si", "Ge", "Ge", "Ge", "Si", "Ge", "Si", "Si", "Si", "Ge", "Ge", "Si", "Ge", "Ge", "Si", "Ge", "Si", "Si", "Ge", "Si", "Ge", "Si", "Ge", "Si", "Ge", "Ge", "Si", "Ge", "Si", "Si", "Ge", "Si", "Ge", "Ge", "Si", "Ge", "Si", "Si", "Ge", "Ge", "Ge", "Si", "Si", "Si", "Ge", "Si", "Ge", "Si", "Ge", "Si", "Ge", "H", "H", "H", "H", "H", "H", "H", "H", "H", "H", "H", "H", "H", "H", "H", "H"], "positions": [[8.3, 5.533, 2.959], [0.0, 8.3, 2.959], [8.3, 0.0, 2.959], [0.0, 2.767, 2.959], [2.767, 5.533, 2.959], [5.533, 8.3, 2.959], [2.767, 0.0, 2.959], [5.533, 2.767, 2.959], [9.683, 4.15, 4.343], [1.383, 6.917, 4.343], [9.683, 9.683, 4.343], [1.383, 1.383, 4.343], [4.15, 4.15, 4.343], [6.917, 6.917, 4.343], [4.15, 9.683, 4.343], [6.917, 1.383, 4.343], [0.046, 5.525, 5.701], [2.772, 8.252, 5.74], [0.008, 0.031, 5.764], [2.709, 2.831, 5.668], [5.546, 5.516, 5.723], [8.239, 8.325, 5.682], [5.539, 11.062, 5.717], [8.35, 2.715, 5.787], [1.349, 4.144, 7.134], [4.185, 6.901, 7.229], [1.42, 9.68, 7.05], [4.092, 1.407, 6.981], [6.957, 4.139, 7.059], [9.64, 6.915, 6.971], [6.889, 9.685, 7.175], [9.735, 1.38, 7.242], [2.728, 5.491, 8.624], [5.54, 8.308, 8.645], [2.763, 11.052, 8.359], [5.539, 2.772, 8.406], [8.274, 5.542, 8.354], [11.055, 8.318, 8.389], [8.348, 11.049, 8.654], [0.043, 2.764, 8.575], [4.063, 3.987, 10.046], [7.016, 6.879, 9.853], [4.064, 9.745, 9.845], [6.992, 1.523, 10.035], [9.617, 4.204, 9.869], [1.455, 7.081, 10.019], [9.643, 9.507, 9.99], [1.479, 1.324, 9.836], [6.188, 4.841, 10.642], [8.656, 7.818, 11.494], [4.861, 0.705, 10.642], [7.906, 3.323, 11.544], [10.392, 6.308, 10.661], [2.402, 8.883, 11.497], [0.643, 10.357, 10.606], [3.112, 2.185, 11.531], [7.483, 4.721, 2.046], [9.133, 6.326, 2.044], [0.831, 9.102, 2.049], [10.237, 7.505, 2.044], [7.467, 10.225, 2.018], [9.121, 0.841, 2.006], [10.257, 1.954, 2.036], [0.807, 3.582, 2.037], [3.584, 6.371, 2.0], [1.93, 4.685, 2.029], [6.342, 9.119, 2.042], [4.724, 7.488, 2.036], [1.928, 10.234, 2.017], [3.598, 0.842, 2.015], [6.372, 3.599, 2.017], [4.704, 1.916, 2.021]], "held_atoms": [0, 1, 2, 3, 4, 5, 6, 7, 8, 9, 10, 11, 12, 13, 14, 15, 56, 57, 58, 59, 60, 61, 62, 63, 64, 65, 66, 67, 68, 69, 70, 71], "kicked_atoms": [55], "direction_of_the_kick": [0, 0, 1], "moves_of_over_0.2_Å_by_the_end_of_the_trial_at_7.778_eV": {"Ge 25": [0.0, 0.1, 0.28], "Ge 32": [0.06, -0.09, 0.21], "Si 33": [-0.03, 0.13, 0.28], "Ge 38": [-0.2, 0.07, 0.33], "Ge 40": [0.0, -0.22, 0.26], "Si 41": [0.0, 0.11, 0.22], "Si 42": [-0.02, 0.19, 0.27], "Ge 43": [-0.35, -0.11, 0.3], "Si 48": [-0.02, 0.04, 0.24], "Si 50": [-0.41, 0.23, 0.75], "Ge 55": [1.31, -1.11, 4.46]}}, "run_times": ["r²SCAN relaxation in VASP (72 atoms): 270 s on 32 vCPUs (AMD EPYC).", "single point in VASP (r²SCAN), 6 runs (71 to 72 atoms): 48 to 849 s each on 32 vCPUs (AMD EPYC, Intel Xeon).", "single points of a free atom or molecule in VASP, in several spin states (r²SCAN) (1 atoms): 32 s on 16 vCPUs (AMD EPYC).", "a leg of a r²SCAN trajectory in VASP, 6 runs (72 atoms): 3,304 to 4,764 s each on 32 vCPUs (AMD EPYC, Intel Xeon).", "single points in VASP (r²SCAN, r²SCAN+rVV10, PBEsol, RPBE), 2 runs (71 to 72 atoms): 174 to 257 s each on 32 vCPUs (AMD EPYC).", "single points of a free atom or molecule in VASP, in several spin states (r²SCAN, r²SCAN+rVV10, PBEsol, RPBE) (1 atoms): 58 s on 16 vCPUs (Intel Xeon).", "r²SCAN single point in VASP, with Bader's charges by critic2 (72 atoms): 80 s on 32 vCPUs (AMD EPYC).", "single points in VASP (r²SCAN, HSE06), 2 runs (71 to 72 atoms): 819 to 1,186 s each on 32 vCPUs (AMD EPYC, Intel Xeon).", "single points of a free atom or molecule in VASP, in several spin states (r²SCAN, HSE06) (1 atoms): 72 s on 16 vCPUs (AMD EPYC)."]}